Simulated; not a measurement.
{"formula": "MgIn2S4", "space_group": "I-42m", "property": "electric field gradients and quadrupole couplings", "method": {"name": "r²SCAN+rVV10", "program": "dft", "known_error": "In our tests on 74 crystals, 83 quadrupole couplings of various elements lay typically 10% from the measured ones, and within 25% four times in five, though small ones can be far off."}, "notes": ["The gradients are for atoms at rest. Vzz is the tensor's principal value of largest size. A coupling is the size of eQVzz/h, for the isotope's tabulated quadrupole moment Q (Stone, IAEA, INDC(NDS)-0833, 2021).", "Spin–orbit coupling is left out, which can move the gradients at and beside In. In our tests it moved some heavy elements' by next to nothing, and Bi's in Bi₂Se₃ by over half.", "The remaining notes are on the crystal's structure and ground state.", "The gap in r²SCAN+rVV10 is typically 20 to 30% too narrow, by our tests."], "values": {"sites": {"Mg": {"Vzz_1e21_V_per_m2": -0.098, "asymmetry": 0.0, "isotope": "25Mg", "quadrupole_coupling_size_MHz": 0.469, "highest_NQR_line_MHz": 0.141}, "In": {"Vzz_1e21_V_per_m2": -0.51, "asymmetry": 0.0, "Vzz_axis": "along c", "isotope": "115In", "quadrupole_coupling_size_MHz": 9.49, "highest_NQR_line_MHz": 1.58}, "S": {"Vzz_1e21_V_per_m2": -9.79, "asymmetry": 0.59, "isotope": "33S", "quadrupole_coupling_size_MHz": 16.4, "highest_NQR_line_MHz": 8.68}}}, "structure": {"cell": {"a": 5.543, "c": 11.323}, "sites": [["Mg", "2a", 0, 0, 0], ["In", "4d", 0, 0.5, 0.25], ["S", "8i", 0.2378, 0.2378, 0.3831]], "relaxed_in": "r²SCAN+rVV10", "starting_structure": "a calculated one from the Alexandria database"}, "ground_state": {"method": "r²SCAN+rVV10", "program": "dft", "energy_above_hull_meV_per_atom": 60, "magnetic_order": "none"}, "notes_on_the_results": {"notes": ["By Löwdin's projections, In's p orbital along the axis of Vzz holds 0.52 electrons, and the two across it 0.51 each on average. These counts move charge from anions to cations, so they compare only between sites with like neighbours, and to about 0.03 electron. In our tests an imbalance of under 0.2 electron followed the gradient poorly.", "The remaining notes are on the crystal's structure and ground state.", "The crystal lies 60 meV per atom above another structure of this formula, one from the Materials Project in space group Fd-3m."]}, "run_times": {"this_property": ["r²SCAN+rVV10 single point with electric field gradients (7 atoms, 245 k-points): 14 s on 4 vCPUs (AMD EPYC).", "r²SCAN+rVV10 single point (7 atoms, 245 k-points): 14 s on 4 vCPUs (AMD EPYC).", "Together these used 1.9 vCPU-minutes."]}}